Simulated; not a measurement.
{"formula": "LiRhF5", "space_group": "C2/c", "property": "effective masses", "method": {"name": "r²SCAN without spin–orbit coupling or phonons, as the bare bands' conductivity masses, averaged over each edge's carriers at 300 K", "program": "The DFT code and BoltzTraP2 26.3.1"}, "notes": ["A carrier's mass is the harmonic mean over directions.", "The distance to the next band is the least at one k-point, among the states within 0.1 eV of the edge.", "The moments are held in their order, which a real crystal may have lost at 300 K. Another order, even of nearly the same energy, can halve or double a heavy mass.", "Values are capped at 50 mₑ. A heavier mass is only rough, and the interpolation's noise can make it far too light.", "The remaining notes are on the crystal's structure and ground state.", "r²SCAN can choose the wrong magnetic order, or give one to a crystal that really has none."], "caution": "Some of these results are doubtful; see the notes after them.", "values": {"electron_mass_mₑ": 17, "electron_masses_by_direction_mₑ": {"along [101]": 9.1, "along b": 16, "at 7° from [10−1]": "over 50"}, "electron_density_of_states_mass_mₑ": 14, "effective_density_of_conduction_states_at_300_K_per_cm3": 1.3e+21, "distance_to_the_next_conduction_band_of_its_spin_eV": 0.0, "hole_mass_mₑ": 7.5, "hole_masses_by_direction_mₑ": {"along c": 2.6, "normal to the bc plane": "over 50", "along b": "over 50"}, "hole_density_of_states_mass_mₑ": 18, "effective_density_of_valence_states_at_300_K_per_cm3": 1.8e+21, "distance_to_the_next_valence_band_of_its_spin_eV": 0.0}, "structure": {"cell": {"a": 8.286, "b": 6.382, "c": 7.401, "beta": 116.57}, "sites": [["Li", "4e", 0, 0.4813, 0.25], ["Rh", "4a", 0, 0, 0], ["F", "4e", 0, 0.8913, 0.25], ["F", "8f", 0.0362, 0.2851, 0.4589], ["F", "8f", 0.2493, 0.4544, 0.8597]], "relaxed_in": "r²SCAN", "starting_structure": "a calculated one from the Alexandria database"}, "ground_state": {"method": "r²SCAN", "program": "dft", "energy_above_hull_meV_per_atom": 18, "magnetic_order": "antiferromagnetic"}, "notes_on_the_results": {"notes": ["Electrons: 9.07 mₑ along [101], 15.6 along b and over 1500 at 7° from [10−1], with a harmonic mean of 17.1. Their density-of-states mass, with all bands and valleys, is 14.1 mₑ. At the edge's own wavevector, the next band of its spin lies 0.17 eV higher. Among the states within 0.1 eV of the edge, that vertical distance falls to zero.", "Holes: 2.62 mₑ along c, 90 normal to the bc plane and 140 along b, with a harmonic mean of 7.51. Their density-of-states mass, with all bands and valleys, is 17.5 mₑ. At the edge's own wavevector, the next band of its spin lies 0.03 eV lower. Among the states within 0.1 eV of the edge, that vertical distance falls to zero.", "The gap of these bands, 0.66 eV, is well under HSE06's, 2.46, so their edges may be other states than the real ones, or have other shapes.", "The magnetic cell is twice as large as the crystal's primitive cell. That folds the bands, so the next band can be the same one, brought from another wavevector.", "The remaining notes are on the crystal's structure and ground state.", "The crystal's relaxation moved far from the starting structure.", "Without a U, the gap in r²SCAN of a compound with moments on an open d shell can be several times too narrow.", "The ground state leaves out spin–orbit coupling, which is strong on Rh, and can change or remove the moments, and with them the order and any gap."], "on_the_method": {"known_error": "We have no test on magnets or on bands as narrow as its electrons' and holes', whose masses depend strongly on the functional, and whose real carriers often hop as small polarons."}}, "run_times": {"this_property": ["r²SCAN single point with band energies, 6 runs (28 atoms, 120 k-points, spin-polarised): from 23 s (bands at 48 k-points) to 2.1 min (bands at 320 k-points) on 16 vCPUs, summing to 6.9 min.", "BoltzTraP2, band interpolation and Boltzmann transport (28 atoms, 16 bands, 366 irreducible k-points): 6 s on 4 vCPUs (Intel Xeon).", "Together these used 1.8 vCPU-hours."]}}